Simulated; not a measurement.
{"formula": "Sc4C2O", "space_group": "R-3m", "property": "orbital make-up of the electronic states", "method": {"name": "r²SCAN, with Löwdin's projections of the states", "program": "our DFT code", "known_error": "In our tests on 61 crystals, our DFT code and VASP agreed within 0.05 eV on a centre and 1 point on a share nine times in ten, but another choice of orbitals often changes a share by 10 to 60% of itself, and typically moves a centre by 0.1 eV, or by 0.3 for an early metal's d and 0.7 for a metal's p."}, "notes": ["Our DFT code projects the states on free atoms' orbitals, made orthogonal by Löwdin's method, and our own script averages over energy, so counts and shares are approximate.", "A shell's centre is the mean energy of the middle 80% of its filled states, over all its element's atoms, and its marks are the means around their 10% and 90% points. Its count includes its share of the bonds, so a formally empty shell has one too.", "What a shell has below the lowest energy that is counted, as in the 2s bands of N, O and F, is left out, so its count can be short.", "Energies are from the Fermi level, and states are counted down to −12 eV. A shell may have gaps between its marks, so its centre is a mean and needn't be a level. Weight in a distant band can pull a mark far out, and the centre too.", "Densities of states are of both spins, and are converged to about 5%, except beside narrow peaks and in dips. Those at the Fermi level are averaged over about 0.1 eV, so beside a steep edge they take in its tail.", "The rest of the states lies in shells that aren't named, such as most elements' outer s, or in no orbital, as between the atoms. Most metals' empty p shells aren't projected on, so their neighbours' counts and shares take in part of that weight.", "The d shell of Sc is wide enough to take in part of the neighbours' states, so its weight in the filled states and at the Fermi level can be too high."], "values": {"filled_shells": {"Sc 3d": {"electrons_per_atom": 1.7, "centre_eV": -2.73, "lower_mark_eV": -7.9, "upper_mark_eV": -0.6}, "C 2p": {"electrons_per_atom": 3.5, "centre_eV": -2.36, "lower_mark_eV": -3.4, "upper_mark_eV": -1.4}, "O 2p": {"electrons_per_atom": 5.0, "centre_eV": -5.78, "lower_mark_eV": -6.5, "upper_mark_eV": -4.8}}, "states_at_the_fermi_level_per_eV_per_atom": 0.32, "mean_states_per_eV_per_atom_in_ranges_from_the_fermi_level": {"−1.5 to 0 eV": 0.28, "−0.3 to 0 eV": 0.26, "0 to 0.3 eV": 0.31, "0 to 1.5 eV": 0.47}, "shares_at_the_fermi_level_percent": {"Sc 3d": 77, "C 2p": 4, "O 2p": 1, "the rest": 18}, "states_at_the_fermi_level_per_eV_per_atom_of_its_element": {"Sc 3d": 0.43, "C 2p": 0.049, "O 2p": 0.015}}, "structure": {"cell": {"a": 3.275, "c": 32.871}, "sites": [["Sc", "6c", 0, 0, 0.1164], ["Sc", "6c", 0, 0, 0.2926], ["C", "6c", 0, 0, 0.4138], ["O", "3a", 0, 0, 0]], "relaxed_in": "r²SCAN", "starting_structure": "a calculated one from the Alexandria database"}, "ground_state": {"method": "r²SCAN", "program": "our DFT code", "energy_above_hull_meV_per_atom": 24, "magnetic_order": "none"}, "notes_on_the_results": {"notes": ["Within 1.5 eV of the Fermi level the density of states, per eV and atom and averaged over about 0.1 eV, is highest (0.97) at the lower end of that range. Within 1.5 eV of the Fermi level it is lowest (0.19) at −0.80 eV."]}, "run_times": {"this_property": ["Our DFT code, r²SCAN single point with density of states (7 atoms, 13×13×13 k-mesh, 23×23×23 k-mesh for the density of states): 30 s on 16 vCPUs (AMD EPYC)."]}}